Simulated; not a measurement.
{"formula": "C12H24Br2FeN24O6", "space_group": "P-1", "property": "electric field gradients and quadrupole couplings", "method": {"name": "r²SCAN+rVV10", "program": "dft", "known_error": "In our tests on 74 crystals, 83 quadrupole couplings of various elements lay typically 10% from the measured ones, and within 25% four times in five, though small ones can be far off."}, "notes": ["The gradients are for atoms at rest. Vzz is the tensor's principal value of largest size. A coupling is the size of eQVzz/h, for the isotope's tabulated quadrupole moment Q (Stone, IAEA, INDC(NDS)-0833, 2021). A site's number counts its element's sites in the structure's order.", "Our tests had no ²H, and no ¹⁴N in a molecule. Where water or a CH₃, NH₃ or NH₄ group turns, a measured coupling is an average, and can be far smaller."], "caution": "Some of these results are doubtful; see the notes after them.", "structure": {"cell": {"a": 7.188, "b": 8.122, "c": 12.306, "alpha": 77.65, "beta": 75.57, "gamma": 88.95}, "sites": [["Fe", "1a", 0, 0, 0], ["C", "2i", 0.0678, 0.9676, 0.6705], ["C", "2i", 0.1343, 0.1638, 0.7538], ["C", "2i", 0.2656, 0.2662, 0.01], ["C", "2i", 0.4689, 0.7864, 0.1089], ["C", "2i", 0.4751, 0.1516, 0.2816], ["C", "2i", 0.4868, 0.6215, 0.655], ["O", "2i", -0.0025, 0.5104, 0.1349], ["O", "2i", 0.0794, 0.4425, 0.3411], ["O", "2i", 0.1481, 0.7951, 0.9971], ["N", "2i", 0.0063, 0.0833, 0.2199], ["N", "2i", 0.0379, 0.0397, 0.8333], ["N", "2i", 0.1589, 0.1228, 0.6501], ["N", "2i", 0.2365, 0.1309, 0.9732], ["N", "2i", 0.2717, 0.2199, 0.5514], ["N", "2i", 0.2959, 0.1409, 0.4729], ["N", "2i", 0.3785, 0.6029, 0.7591], ["N", "2i", 0.4013, 0.7471, 0.7989], ["N", "2i", 0.4174, 0.2247, 0.3743], ["N", "2i", 0.4052, 0.0971, 0.8978], ["N", "2i", 0.4493, 0.54, 0.034], ["N", "2i", 0.4516, 0.322, 0.9598], ["H", "2i", 0.0307, 0.6034, 0.5951], ["H", "2i", 0.0405, 0.4864, 0.2067], ["H", "2i", 0.0645, 0.9009, 0.6039], ["H", "2i", 0.0866, 0.6849, 0.0428], ["H", "2i", 0.1405, 0.5188, 0.8378], ["H", "2i", 0.1329, 0.5332, 0.3668], ["H", "2i", 0.1904, 0.2791, 0.7652], ["H", "2i", 0.1624, 0.3278, 0.0668], ["H", "2i", 0.2356, 0.7806, 0.924], ["H", "2i", 0.3223, 0.7733, 0.1598], ["H", "2i", 0.4245, 0.0274, 0.2811], ["H", "2i", 0.5064, 0.5313, 0.6006], ["Br", "2i", 0.2617, 0.7338, 0.4312]], "relaxed_in": "r²SCAN+rVV10", "starting_structure": "a measured one from the Crystallography Open Database"}, "values": {"sites": {"Fe": {"Vzz_1e21_V_per_m2": 3.97, "asymmetry": 0.54}, "C1": {"Vzz_1e21_V_per_m2": -2.94, "asymmetry": 0.2}, "C2": {"Vzz_1e21_V_per_m2": -2.32, "asymmetry": 0.14}, "C3": {"Vzz_1e21_V_per_m2": -2.96, "asymmetry": 0.17}, "C4": {"Vzz_1e21_V_per_m2": -2.88, "asymmetry": 0.05}, "C5": {"Vzz_1e21_V_per_m2": -3.02, "asymmetry": 0.06}, "C6": {"Vzz_1e21_V_per_m2": -3.07, "asymmetry": 0.0}, "O1": {"Vzz_1e21_V_per_m2": -12.7, "asymmetry": 0.78, "isotope": "17O", "quadrupole_coupling_size_MHz": 7.84, "highest_NQR_line_MHz": 2.15}, "O2": {"Vzz_1e21_V_per_m2": -14.0, "asymmetry": 0.77, "isotope": "17O", "quadrupole_coupling_size_MHz": 8.66, "highest_NQR_line_MHz": 2.38}, "O3": {"Vzz_1e21_V_per_m2": -13.8, "asymmetry": 0.48, "isotope": "17O", "quadrupole_coupling_size_MHz": 8.57, "highest_NQR_line_MHz": 2.47}, "N1": {"Vzz_1e21_V_per_m2": -9.75, "asymmetry": 0.45, "isotope": "14N", "quadrupole_coupling_size_MHz": 4.82, "highest_NQR_line_MHz": 4.15}, "N2": {"Vzz_1e21_V_per_m2": 6.07, "asymmetry": 0.92, "isotope": "14N", "quadrupole_coupling_size_MHz": 3.0, "highest_NQR_line_MHz": 2.94}, "N3": {"Vzz_1e21_V_per_m2": -6.44, "asymmetry": 0.79, "isotope": "14N", "quadrupole_coupling_size_MHz": 3.18, "highest_NQR_line_MHz": 3.02}, "N4": {"Vzz_1e21_V_per_m2": 5.99, "asymmetry": 0.96, "isotope": "14N", "quadrupole_coupling_size_MHz": 2.96, "highest_NQR_line_MHz": 2.93}, "N5": {"Vzz_1e21_V_per_m2": -9.85, "asymmetry": 0.39, "isotope": "14N", "quadrupole_coupling_size_MHz": 4.87, "highest_NQR_line_MHz": 4.13}, "N6": {"Vzz_1e21_V_per_m2": -10.1, "asymmetry": 0.38, "isotope": "14N", "quadrupole_coupling_size_MHz": 4.98, "highest_NQR_line_MHz": 4.21}, "N7": {"Vzz_1e21_V_per_m2": -8.41, "asymmetry": 0.6, "isotope": "14N", "quadrupole_coupling_size_MHz": 4.16, "highest_NQR_line_MHz": 3.74}, "N8": {"Vzz_1e21_V_per_m2": -8.43, "asymmetry": 0.6, "isotope": "14N", "quadrupole_coupling_size_MHz": 4.17, "highest_NQR_line_MHz": 3.74}, "N9": {"Vzz_1e21_V_per_m2": -6.37, "asymmetry": 0.82, "isotope": "14N", "quadrupole_coupling_size_MHz": 3.15, "highest_NQR_line_MHz": 3.0}, "N10": {"Vzz_1e21_V_per_m2": -9.22, "asymmetry": 0.58, "isotope": "14N", "quadrupole_coupling_size_MHz": 4.56, "highest_NQR_line_MHz": 4.08}, "N11": {"Vzz_1e21_V_per_m2": -9.57, "asymmetry": 0.5, "isotope": "14N", "quadrupole_coupling_size_MHz": 4.73, "highest_NQR_line_MHz": 4.14}, "N12": {"Vzz_1e21_V_per_m2": -6.43, "asymmetry": 0.8, "isotope": "14N", "quadrupole_coupling_size_MHz": 3.18, "highest_NQR_line_MHz": 3.02}, "H1": {"Vzz_1e21_V_per_m2": 3.66, "asymmetry": 0.13, "isotope": "2H", "quadrupole_coupling_size_MHz": 0.253, "highest_NQR_line_MHz": 0.198}, "H2": {"Vzz_1e21_V_per_m2": 3.11, "asymmetry": 0.14, "isotope": "2H", "quadrupole_coupling_size_MHz": 0.215, "highest_NQR_line_MHz": 0.168}, "H3": {"Vzz_1e21_V_per_m2": 2.77, "asymmetry": 0.09, "isotope": "2H", "quadrupole_coupling_size_MHz": 0.191, "highest_NQR_line_MHz": 0.148}, "H4": {"Vzz_1e21_V_per_m2": 2.81, "asymmetry": 0.14, "isotope": "2H", "quadrupole_coupling_size_MHz": 0.195, "highest_NQR_line_MHz": 0.153}, "H5": {"Vzz_1e21_V_per_m2": 3.41, "asymmetry": 0.11, "isotope": "2H", "quadrupole_coupling_size_MHz": 0.235, "highest_NQR_line_MHz": 0.183}, "H6": {"Vzz_1e21_V_per_m2": 3.56, "asymmetry": 0.12, "isotope": "2H", "quadrupole_coupling_size_MHz": 0.246, "highest_NQR_line_MHz": 0.192}, "H7": {"Vzz_1e21_V_per_m2": 2.91, "asymmetry": 0.1, "isotope": "2H", "quadrupole_coupling_size_MHz": 0.201, "highest_NQR_line_MHz": 0.155}, "H8": {"Vzz_1e21_V_per_m2": 2.57, "asymmetry": 0.1, "isotope": "2H", "quadrupole_coupling_size_MHz": 0.178, "highest_NQR_line_MHz": 0.138}, "H9": {"Vzz_1e21_V_per_m2": 2.96, "asymmetry": 0.15, "isotope": "2H", "quadrupole_coupling_size_MHz": 0.205, "highest_NQR_line_MHz": 0.161}, "H10": {"Vzz_1e21_V_per_m2": 2.9, "asymmetry": 0.1, "isotope": "2H", "quadrupole_coupling_size_MHz": 0.201, "highest_NQR_line_MHz": 0.155}, "H11": {"Vzz_1e21_V_per_m2": 2.76, "asymmetry": 0.06, "isotope": "2H", "quadrupole_coupling_size_MHz": 0.19, "highest_NQR_line_MHz": 0.146}, "H12": {"Vzz_1e21_V_per_m2": 2.78, "asymmetry": 0.1, "isotope": "2H", "quadrupole_coupling_size_MHz": 0.192, "highest_NQR_line_MHz": 0.149}, "Br": {"Vzz_1e21_V_per_m2": -3.75, "asymmetry": 0.09, "Vzz_axis": "at 71° to the line to its nearest atom, an H", "isotope": "79Br", "quadrupole_coupling_size_MHz": 28.0, "highest_NQR_line_MHz": 14.0}}}, "ground_state": {"method": "r²SCAN+rVV10", "program": "dft", "energy_above_hull_meV_per_atom": 339, "magnetic_order": "none"}, "notes_on_the_results": {"notes": ["By Löwdin's projections, Br's p orbital along the axis of Vzz holds 1.92 electrons, and the two across it 1.88 each on average. These counts move charge from anions to cations, so they compare only between sites with like neighbours, and to about 0.03 electron. In our tests an imbalance of under 0.2 electron followed the gradient poorly.", "Where the asymmetry is near 1, Vzz's sign and axis say little.", "The remaining notes are on the crystal's structure and ground state.", "Its volume ends 6% smaller than in the measured structure from which it began. The calculation leaves out thermal and zero-point expansion.", "At its size, the gap in r²SCAN+rVV10 is typically 20 to 40% too narrow, by our tests, and can be under half the real one."]}, "run_times": {"this_property": ["r²SCAN+rVV10 single point with electric field gradients (69 atoms, 72 k-points): 56 s on 16 vCPUs (AMD EPYC).", "r²SCAN+rVV10 single point (69 atoms, 72 k-points): 81 s on 16 vCPUs (AMD EPYC).", "Together these used 37 vCPU-minutes."]}}